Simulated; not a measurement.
{"film": "amorphous Ga–Zn oxide (Ga:Zn = 1:2)", "defect": "one H in an oxygen vacancy", "method": "Plane-wave PAW DFT in VASP 6.6.1, with the potentials In_d, Ga_d_GW, Zn, O and H, at 450 eV, in a periodic amorphous cell of about 72 metal atoms, made self-consistent at the one k-point (¼, ¼, ¼). Each run begins with a rough one in PBEsol, which in a charged cell gives a BRMIX warning, as it starts from neutral atoms. Every run is a single point at a structure that r²SCAN relaxed in our DFT code, in a cell that a learned potential had quenched. A defect's structure is a minimum from a search about one site. It needn't be the lowest there, nor its charge the stable one. The cell has one defect for about 100 O, and a uniform background cancels any charge. Its O are matched to the perfect film's by the least movement, which also names any vacant site, and a distance from the defect is from the nearest of that site and its H. r²SCAN and LAK are meta-GGAs, and HSE06 is a screened hybrid. A quadrupole coupling, as NMR sees it, is C_Q = eQV_zz/h, where V_zz is the largest principal value in size of the electric field gradient at the nucleus, with the atoms at rest and no spin. η is that tensor's asymmetry, from 0 to 1, and near 1 the sign of C_Q means little. Q is 2.85783 for ²H, −25.58 for ¹⁷O, 772 for ¹¹⁵In, 107 for ⁷¹Ga and 122 for ⁶⁷Zn, in mb (Pyykkö, Mol. Phys. 116, 1328, 2018), the last good to 8%. The cores are frozen, so their polarisation is left out. The atoms described are any H, any hydroxyl's O, the nearest metal to any H on metal and, where electrons are trapped, the nearby metal or pair of metals whose spheres gain most s electrons in r²SCAN. Beside an H, those must also match the metals that hold the electrons in our DFT code. If that leaves no O or no metal, the most changed one is added, which is that within 4 Å whose 1s level the defect moves most, up or down. In, Ga and Zn count as bonded to O within 2.65, 2.35 and 2.5 Å, and to H within 2.45, 2.2 and 2.25, and H to O within 1.3.", "film's_making": "The film is modelled by 7 cubic, periodic and stoichiometric cells of 156 atoms, with no surface and no hydrogen of their own. A learned potential cooled each from a melt, at 30 K/ps from 1,900 to 700 K, at no pressure. Most compositions were cooled more slowly, but those like this one then tend to crystallise. 1 more of this film's cells was dropped for beginning to crystallise. r²SCAN relaxed the cells to zero pressure, though a cube keeps a shear stress of about 1 GPa, and aged them: it put a vacancy (neutral, and +2) or a proton at each O, or a hydride beside each metal atom, relaxed, undid that and relaxed again, and kept any form that was over 0.04 eV lower with no O–O or metal–metal bond. A wider search can still find lower ones. A sputtered or ALD film isn't made so, and its structure may differ.", "known_errors": "Against PySCF's r²SCAN with all electrons in 11 small molecules, the gradients at In, Ga and Zn were on average 10 to 12% too small with the usual potentials, and 2 to 4% with semicore ones, which free the next s and p shells. With either they were about 4% too small at O, and 3% too large at H. In four cells of amorphous InGaZnO₄, semicore potentials raised In's by 10%, Ga's by 9% and Zn's by 4%. No value here is corrected for that. In five defects' cells with the usual potentials, a cutoff of 600 eV or four k-points moved an element's in r²SCAN by under 1% on average. No larger cell was tried, and no second code has repeated a film.", "lab_check": "Against seven measured couplings of Zn, Ga and O in crystalline oxides and hydroxides, r²SCAN's median miss was 20%, which misses our bar of 15%, LAK's 20% and HSE06's 18%. r²SCAN's were 20 to 26% too small at three Ga, 43% at the one Zn, and up to 17% too large at three O. With semicore potentials, which we tried afterwards, its median miss was 18%. We found none at In or H, or in a film.", "series": "Quadrupole couplings: single H atoms in oxygen vacancies in amorphous Ga–Zn oxide (Ga:Zn = 1:2)", "cell": {"name": "cell 7, site 107", "atoms_with_no_defect": "Ga24 Zn48 O84", "side_Å": 12.62, "film's_density_g/cm³": 5.14}, "charge": "−1", "hydrogen_is": "H on metal", "metals_about_the_vacant_site_in_the_perfect_film": "GaZn3", "atoms_within_4_Å_of_the_defect_or_described_below,_by_their_numbers_in_this_cell,_xyz_in_Å": "the vacant site: 0.13 0.27 -0.37; H 155: 0.00 0.00 0.00; Ga 7: -1.45 0.55 0.49; Zn 55: 1.05 -1.62 0.16; Zn 57: 2.10 0.93 -0.31; O 124: 1.78 1.15 1.68; O 90: -2.20 -0.97 1.31; Zn 36: 1.59 0.81 -2.70; O 102: 0.48 -2.47 -1.34; O 149: -2.66 0.74 -0.87; O 126: -1.25 2.25 1.28; O 117: 0.69 -2.24 1.94; O 129: 2.87 -0.99 0.31; Zn 41: 1.40 -0.52 2.75; Zn 42: 0.67 2.78 1.50; O 81: 0.01 -0.43 -3.52; Ga 6: -0.59 -1.99 -2.75; O 137: 1.58 3.30 -0.28; Zn 58: 0.57 3.37 -1.87; Zn 32: -3.14 -1.44 -0.55; Zn 60: -1.34 -2.62 2.20; O 132: 0.47 2.30 -3.42; O 135: -2.28 -2.12 -2.13; O 127: -0.05 -0.25 3.92", "about_this_form": ["Its H is bonded as at charge +1, and metals nearby trap the two further electrons. Except in Ga-rich films with no In, such forms nearly always lie over their site's form at +1 in HSE06, even with the Fermi level at the conduction edge."], "nuclei": [{"nucleus": "²H of atom 155", "is": "an H on metal", "neighbours_(and_how_many_O_each_metal_has)": "Ga at 1.62 Å (3 O), Zn at 1.94 Å (3 O); nearest O at 2.70 and 2.74 Å", "C_Q_MHz": {"r²SCAN": 0.07, "LAK": 0.073, "HSE06": 0.072}, "η": {"r²SCAN": 0.17, "LAK": 0.18, "HSE06": 0.18}}, {"nucleus": "¹⁷O of atom 132", "is": "the most changed O within 4 Å", "neighbours_(and_how_many_O_each_metal_has)": "Zn at 1.89 Å (4 O), Zn at 1.91 Å (4 O), Zn at 2.00 Å (3 O), Zn at 2.04 Å (4 O)", "from_the_defect_Å": 3.69, "in_the_perfect_film": "Zn at 1.85 Å (4 O), Zn at 1.88 Å (4 O), Zn at 1.89 Å (4 O)", "moved_from_there_Å": 0.51, "in_the_perfect_film_in_r²SCAN": {"C_Q_MHz": 3.88, "η": 0.29}, "C_Q_MHz": {"r²SCAN": -2.05, "LAK": -1.94, "HSE06": -2.11}, "η": {"r²SCAN": 0.95, "LAK": 0.88, "HSE06": 1.0}}, {"nucleus": "⁷¹Ga of atom 7", "is": "the nearest metal to an H on metal", "neighbours": "O at 1.83, 1.88 and 1.89 Å; H at 1.62 Å; nearest metal Zn at 2.82 Å", "from_the_defect_Å": 1.62, "in_the_perfect_film": "O at 1.85, 1.86, 1.86 and 1.89 Å; nearest metal Zn at 2.82 Å", "moved_from_there_Å": 0.08, "in_the_perfect_film_in_r²SCAN": {"C_Q_MHz": -10.4, "η": 0.94}, "C_Q_MHz": {"r²SCAN": 14.1, "LAK": 14.0, "HSE06": 14.5}, "η": {"r²SCAN": 0.41, "LAK": 0.4, "HSE06": 0.37}}, {"nucleus": "⁶⁷Zn of atom 36", "is": "a metal with a share of the trapped electrons", "neighbours": "O at 2.00, 2.18 and 2.30 Å; nearest metal Zn at 2.44 Å", "from_the_defect_Å": 2.8, "in_the_perfect_film": "O at 1.88, 1.96, 2.07 and 2.10 Å; nearest metal Ga at 2.82 Å", "moved_from_there_Å": 2.44, "s_electrons_gained_in_r²SCAN": 0.14, "in_the_perfect_film_in_r²SCAN": {"C_Q_MHz": 21.3, "η": 0.66}, "C_Q_MHz": {"r²SCAN": -28.5, "LAK": -29.2, "HSE06": -29.7}, "η": {"r²SCAN": 0.59, "LAK": 0.59, "HSE06": 0.58}}, {"nucleus": "⁶⁷Zn of atom 57", "is": "a metal with a share of the trapped electrons", "neighbours": "O at 2.03, 2.16 and 2.42 Å; nearest metal Zn at 2.44 Å", "from_the_defect_Å": 2.08, "in_the_perfect_film": "O at 1.92, 1.94, 2.01 and 2.10 Å; nearest metal Zn at 2.82 Å", "moved_from_there_Å": 0.63, "s_electrons_gained_in_r²SCAN": 0.13, "in_the_perfect_film_in_r²SCAN": {"C_Q_MHz": 18.5, "η": 0.94}, "C_Q_MHz": {"r²SCAN": 34.1, "LAK": 34.7, "HSE06": -34.9}, "η": {"r²SCAN": 0.97, "LAK": 0.99, "HSE06": 0.98}}], "other_atoms_within_4_Å": {"columns": "the atom (and its neighbours), its distance from the defect in Å, C_Q in MHz in the perfect film in r²SCAN, the same here in r²SCAN, LAK and HSE06, and η here in r²SCAN", "rows": ["Zn 55 (3 O and 1 H, was 4 O) 1.94 21.0 37.6 37.9 38.0 0.68", "O 124 (Zn4) 2.70 1.28 -2.62 -2.49 -2.71 0.69", "O 90 (GaZn3) 2.74 3.16 2.82 2.72 2.92 0.83", "O 102 (GaZn2) 2.85 5.44 5.71 5.30 5.91 0.32", "O 149 (Ga2Zn) 2.87 4.31 -4.16 -3.96 -4.35 0.61", "O 126 (GaZn3) 2.88 -2.75 -2.44 -2.36 -2.55 0.82", "O 117 (GaZn3) 3.04 -2.08 -2.04 -1.89 -2.16 0.71", "O 129 (GaZn3) 3.05 -2.32 -3.07 -2.92 -3.22 0.42", "Zn 41 (4 O) 3.13 20.7 -18.3 -18.4 -19.0 0.97", "Zn 42 (4 O) 3.18 26.4 -19.2 -19.3 -19.9 0.71", "O 81 (Ga2Zn2, was Ga2Zn) 3.23 5.36 2.45 2.28 -2.62 0.99", "Ga 6 (4 O) 3.35 17.8 21.0 20.9 21.7 0.56", "O 137 (GaZn3, was GaZn2) 3.36 5.69 4.37 4.11 4.55 0.61", "Zn 58 (4 O) 3.47 29.7 33.8 34.3 34.4 0.73", "Zn 32 (5 O, was 4 O) 3.50 -16.8 -17.5 -17.9 -18.2 0.20", "Zn 60 (4 O, was 5 O) 3.68 -13.9 -13.9 -14.1 -14.6 0.36", "O 135 (GaZn2) 3.77 -3.75 4.65 -4.25 4.85 0.95", "O 127 (GaZn2) 3.93 -3.61 3.84 3.58 3.97 0.78"]}, "run_times": ["r²SCAN ground state, with core levels and field gradients, in VASP, 2 runs (156 atoms): 349 to 470 s each on 16 vCPUs (AMD EPYC).", "LAK ground state, with core levels and field gradients, in VASP (156 atoms): 312 s on 16 vCPUs (AMD EPYC).", "HSE06 ground state, with core levels and field gradients, in VASP (156 atoms): 3,044 s on 16 vCPUs (AMD EPYC)."]}